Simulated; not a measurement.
{"formula": "RbH2PO4", "space_group": "I-42d", "property": "relaxed structure and ground state", "method": {"name": "r²SCAN0", "program": "dft", "in_general": "The crystal is relaxed with density functional theory in a plane-wave PAW code, using r²SCAN0, a hybrid of r²SCAN with a quarter of exact exchange, with spin. DFT starts from a learned potential's guess (PET-MAD or PET-OMat) where that lies near the starting structure, and from the starting structure too where the guess goes far. A few collinear magnetic orders are tried wherever a moment survives, and the relaxation keeps the starting symmetry unless such an order lowers it. All this is at 0 K, for perfectly ordered crystals, without zero-point energy, spin–orbit coupling, a Hubbard U or long-range dispersion forces. Here r²SCAN relaxes each crystal first and searches its magnetic orders. r²SCAN0 then relaxes it again on a coarser k-mesh, and its energy is corrected to the usual mesh by the change that r²SCAN shows between the two. In HSE06, where we tested it, that leaves an error of about 2 meV per atom in an insulator, and up to 20 in a metal. Where both functionals give a crystal no moments and a gap of over 0.15 eV, and r²SCAN shows that the coarser mesh displaces its structure, that is corrected in the same way.", "caveats": ["In the real crystal, the H of each of the shortest hydrogen bonds lies in one of two places at random. Here it lies midway between them."]}, "values": {"volume_Å3_per_atom": 12.84, "density_g_per_cm3": 2.95, "formation_energy_eV_per_atom": -1.983, "band_gap_eV": 8.45, "least_direct_gap_eV": 8.46, "magnetic_order": "none"}, "structure": {"cell": {"a": 7.532, "c": 7.243}, "sites": [["Rb", "4a", 0, 0, 0], ["H", "8d", 0.3643, 0.25, 0.125], ["P", "4b", 0, 0, 0.5], ["O", "16e", 0.0921, 0.6395, 0.8706]], "relaxed_in": "r²SCAN0", "starting_structure": "a calculated one from the Materials Project", "before_relaxation": {"space_group": "I-42d", "cell": {"a": 7.63, "c": 7.481}, "sites": [["Rb", "4a", 0, 0, 0], ["H", "8d", 0.3651, 0.25, 0.125], ["P", "4b", 0, 0, 0.5], ["O", "16e", 0.0918, 0.6406, 0.8681]]}}, "notes_on_the_results": {"notes": ["Relaxed RbH₂PO₄: space group I-42d, 16 atoms in the primitive cell, 12.84 Å³ per atom, 2.95 g/cm³", "Neighbours: Rb has 8 O (4 at 2.96 and 4 at 3.02 Å). H has 2 O at 1.19 Å (177° apart). P has 4 O at 1.53 Å. O has 1 H at 1.19 Å, 1 P at 1.53 Å and 2 Rb at 2.96 and 3.02 Å.", "Formation energy: −1.983 eV per atom, from bcc Rb (space group Im-3m), H₂ molecules, black P (space group Cmce; measured enthalpies start from red P or else from white P, which lies higher) and O₂ molecules.", "Magnetism: no moments.", "r²SCAN had relaxed the crystal to 13.00 Å³ per atom.", "Band gap (r²SCAN0): 8.45 eV, indirect, from a point near k = (0.25, 0.25, 0) to Γ. At their nearest, the two edges' k-points lie 0.29 Å⁻¹ apart. The least direct gap is 8.46 eV, at Γ. On this structure r²SCAN's gap is 6.26 eV, and its least direct gap is 6.29 eV. Here k is in the reciprocal axes of the conventional cell."]}, "run_times": {"this_calculation": ["The learned potential PET-MAD, first guess at the structure, which DFT may not use (16 atoms): 11 s on 4 vCPUs (AMD EPYC).", "r²SCAN single point, 4 runs (16 atoms): from 4 s (3×3×3 k-mesh) to 17 s (192 k-points) on 4 vCPUs, summing to 44 s.", "r²SCAN relaxation (16 atoms, 45 k-points, 5 steps): 31 s on 4 vCPUs (Intel Xeon).", "r²SCAN0 relaxation (16 atoms, 3×3×3 k-mesh, 6 steps): 89 s on 16 vCPUs (AMD EPYC).", "r²SCAN single point with band energies, 2 runs (16 atoms, 45 k-points): 8 s (bands at 10 k-points) and 10 s (bands at 36 k-points) on 4 vCPUs.", "r²SCAN0 single point with band energies (16 atoms, 3×3×3 k-mesh, bands at 1 k-point): 23 s on 16 vCPUs (Intel Xeon).", "Together these used 37 vCPU-minutes."]}}